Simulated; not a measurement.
{"property": "XPS core-level shifts at a defect", "host": "α-quartz SiO₂", "formula": "SiO2", "space_group": "P3_221", "defect": "a vacancy of O", "symbol": "v_O(+2)", "charge": 2, "series": ["Core-level shifts of the host's atoms around native defects in α-quartz SiO₂"], "method": "Every value is calculated by DFT, and not measured, in the plane-wave PAW program VASP 6.6.1. The cell has 144 sites, on a lattice from r²SCAN in our DFT code, with one mean-value k-point, a cutoff of 410 eV and the PAW files O and Si_GW. The start is the lowest state of this charge in an earlier search of many sites, shapes and spins, in r²SCAN and HSE06. Its relaxation is in the meta-GGA r²SCAN, as a closed shell. That state's bonds, charges and core levels are used to choose at most three atoms, within 5.5 Å of the defect. On that structure, r²SCAN, the screened hybrid HSE06 and the GGA PBEsol give each one's binding energy as the difference of two total energies (ΔSCF), without and with a whole core hole. Its electron leaves the cell, the valence electrons relax, and the atoms and the other core electrons are held. The hole has no spin, and there is no spin–orbit coupling. Such an energy holds a constant of the PAW file, so only its shift is given, from a reference in the same supercell. Our own code aligns each cell with the perfect one by its far atoms' core levels, and takes out the potential of a charged defect's images, as Kumagai and Oba's point charges (Phys. Rev. B 89, 195205) in the crystal's calculated static permittivity. Bader charges are from critic2, with the smooth valence density summed in the whole density's basins, so they can differ from all-electron ones. The warm-ups start from neutral atoms' density, which in a charged cell draws a harmless warning from VASP's mixer (BRMIX).", "definitions": "A positive shift is to a higher binding energy. It's that between two peaks of one sample, with one Fermi level, in the limit of few defects. A defect that moves the Fermi level also moves all the peaks together, which isn't counted. A charged defect's own potential is counted, with no screening by free carriers or by a nearby defect of the other sign. The initial-state part is from the Kohn–Sham core level in the ground state, and the screening part is the rest, which is negative where the electrons screen the hole better than at the reference. The final state is the one that an SCF with a closed shell reached, and there are no satellites, widths or intensities. Few atoms lie beside a dilute defect, so a shift doesn't show that its peak could be seen. A small v is a vacancy.", "lab_check": "This method missed its lab check, whose mark was a mean miss of 25%. On 36 shifts of a host's atom with one or two known bonds changed, r²SCAN's mean miss was 0.63 eV, or 56% of the measured shifts' mean size (59% in HSE06 and 52% in PBEsol). Of the 34 that were measured at 0.3 eV or more, it gave 33 the right sign and 1 almost no shift, but it gave the smaller shift of Si–H in silicon the wrong sign. All are lines of O, C, Si, Ge or As, so no metal's line was checked, and none was measured at a lone defect in a bulk crystal. They are of the same bond at a surface, at an interface or in a film, where its strain, screening and charge differ. Our shift was too large in 13 of the 14 where our defect was charged (mostly O–H), and too small in 15 of the 22 where it was neutral. On 6 shifts between two forms of a guest, mostly in heavily doped or implanted samples, r²SCAN's mean miss was 2.55 eV (89%), with every sign right. Most of that miss is from two shifts in SiO₂ between forms of opposite charge, which it made about 2.5 times too large.", "known_error": "In our tests in r²SCAN, a cell about twice as large moved 35 shifts at 16 charged defects by a mean 0.02 eV (1.5% of their mean size) and at most 0.08, and 12 shifts at 6 neutral ones by a mean 0.04 eV (6%) and at most 0.15, at a deep defect in silicon. A cutoff of 600 eV with harder PAW files for the light elements moved 20 shifts by a mean 0.01 eV (0.7%). Like atoms' core levels in the perfect cells differ by up to 0.04 eV, and mostly by under 0.01, so a shift of under 0.1 eV means little. Searching 61 defects again, with three times the random moves, found a lower state at 7 of their 183 stable charges (4%).", "notes": ["In our tests on a few gas molecules, the frozen core of this PAW file for Si made Si 2p shifts about 10% larger than all-electron ΔSCF's in PySCF with bonds to F or Cl, and about 20% with bonds to O."], "lines": [{"line": "Si 2p", "atom": "Si6", "which": "the Si whose bonds the defect changes most, or one of several such, which is on or near a site of its own, 2.2 Å from the nearest part of the defect", "neighbours_in_r²SCAN": "3 O at 1.54 to 1.56 Å", "Bader_charge_in_r²SCAN_e": 3.15, "against": "the line of Si in the perfect crystal", "shift_eV": {"r²SCAN": 3.06, "HSE06": 3.2, "PBEsol": 2.97}, "agreement_between_methods": "The three methods agree on the sign. They span 0.23 eV, or 7% of their mean size.", "parts_in_r²SCAN_eV": {"initial_state": 3.05, "screening": 0.01}, "alignment_and_images_included_in_r²SCAN_eV": 1.25, "reference_sites_in_r²SCAN": [{"neighbours": "4 O at 1.61 to 1.62 Å", "Bader_charge_e": 3.23}]}, {"line": "O 1s", "atom": "O5", "which": "the O whose bonds the defect changes most, or one of several such, which is on or near a site of its own, 1.8 Å from the nearest part of the defect", "neighbours_in_r²SCAN": "3 Si at 1.77 to 1.81 Å", "Bader_charge_in_r²SCAN_e": -1.65, "against": "the line of O in the perfect crystal", "shift_eV": {"r²SCAN": 3.58, "HSE06": 3.62, "PBEsol": 3.48}, "agreement_between_methods": "The three methods agree on the sign. They span 0.14 eV, or 4% of their mean size.", "parts_in_r²SCAN_eV": {"initial_state": 3.96, "screening": -0.38}, "alignment_and_images_included_in_r²SCAN_eV": 1.27, "reference_sites_in_r²SCAN": [{"neighbours": "2 Si at 1.61 to 1.62 Å", "Bader_charge_e": -1.62}]}], "structure_in_r²SCAN": {"shape": "One Si lies between the sites, with 4 O at 1.58 to 1.81 Å. A 2-fold site of O is empty, 3.00 Å from the Si. A 4-fold site of Si is empty, 1.38 Å from the Si. The two empty sites are 1.62 Å apart.", "largest_force_eV_per_Å": 0.02, "triplet_above_the_closed_shell_at_this_structure_and_k_point_eV": 5.59, "nearest_and_most_shifted_atoms": {"columns": "atom, x, y and z (Å from the defect's middle), Bader charge (e), and initial-state shift (eV; O 1s and Si 2p) from its own site in the perfect crystal, or for one of the defect's own atoms from its reference", "rows": ["Si1 -0.885 0.619 -0.981 +3.21 +2.38", "O2 -1.244 1.260 0.421 -1.61 +1.92", "O3 -1.259 -0.921 -1.044 -1.60 +1.84", "O4 0.640 0.809 -1.429 -1.60 +1.93", "O5 -1.807 1.593 -2.199 -1.65 +3.96", "Si6 1.557 -2.591 1.922 +3.15 +3.05", "O7 0.284 -2.451 2.775 -1.59 +2.78", "O8 1.491 -3.122 0.452 -1.58 +2.79", "O9 2.911 -2.108 2.514 -1.59 +2.64", "Si10 1.442 2.129 -1.956 +3.23 +1.49", "Si11 -1.073 -2.228 -2.019 +3.23 +1.36", "O12 -3.926 0.624 -1.113 -1.61 +1.69", "Si13 -3.483 1.997 -1.792 +3.22 +2.24", "Si14 -1.108 2.300 1.679 +3.24 +1.43", "Si15 -0.987 2.237 -3.631 +3.21 +2.21", "O16 0.410 2.364 2.204 -1.61 +1.29"]}, "primitive_cell_Å": ["4.9192 0.0000 0.0000", "-2.4596 4.2602 0.0000", "0.0000 0.0000 5.4160"], "supercell_matrix": [[-2, 1, 0], [-2, -3, 0], [2, 1, 2]], "nearest_image_Å": 13}, "run_times": ["r²SCAN relaxation in VASP, with core levels and a triplet's single point (143 atoms): 975 s on 16 vCPUs (AMD EPYC).", "r²SCAN relaxation of the perfect cell in VASP, with core levels and Bader charges (144 atoms): 271 s on 16 vCPUs (Intel Xeon).", "r²SCAN single point in VASP, and its Bader charges in critic2, 2 runs (143 to 144 atoms): 191 to 218 s each on 16 vCPUs (AMD EPYC).", "r²SCAN single points without a core hole and with each, in VASP, from a semilocal warm-up, 3 runs (143 to 144 atoms): 248 to 420 s each on 16 vCPUs (AMD EPYC, Intel Xeon).", "HSE06 single point without a core hole, in VASP, from a semilocal warm-up, 2 runs (143 to 144 atoms): 608 to 769 s each on 16 vCPUs (AMD EPYC, Intel Xeon).", "HSE06 single point with a core hole, in VASP, from a semilocal warm-up, 4 runs (143 to 144 atoms): 545 to 1,044 s each on 16 vCPUs (AMD EPYC, Intel Xeon).", "PBEsol single points without a core hole and with each, in VASP, from a semilocal warm-up, 3 runs (143 to 144 atoms): 152 to 350 s each on 16 vCPUs (AMD EPYC).", "PBEsol single point without a core hole, in VASP, from a semilocal warm-up (144 atoms): 74 s on 16 vCPUs (Intel Xeon)."]}